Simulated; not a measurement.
{"formula": "V2Ru5Si", "space_group": "Pbam", "property": "magnetic ground state among collinear orders", "method": {"name": "r²SCAN", "program": "dft", "known_error": "On metals of V to Ni other than oxides and halides in our tests, it told rightly whether a magnet has a net moment or is an antiferromagnet in 82 of 96, made strong magnets' net moments 14% too large on average, and gave moments to 13 of 22 that have no magnetic order. Its competing phases and elements may have used any of our builds. Put on one zero, their energies agreed within 0.13 meV per atom in nine of ten, but about one magnetic run in fifty ended in another state."}, "values": {"magnetic_order": "none", "kind_of_order_is_decided_in_this_method": true, "net_moment_μB_per_formula_unit": 0.0}, "structure": {"cell": {"a": 5.2, "b": 10.006, "c": 4.042}, "sites": [["V", "4g", 0.1498, 0.138, 0], ["Ru", "2b", 0, 0, 0.5], ["Ru", "4g", 0.1732, 0.3904, 0], ["Ru", "4h", 0.1238, 0.7339, 0.5], ["Si", "2d", 0, 0.5, 0.5]], "relaxed_in": "r²SCAN", "starting_structure": "a calculated one from the Alexandria database"}, "ground_state": {"method": "r²SCAN", "program": "dft", "energy_above_hull_meV_per_atom": 0}, "notes_on_the_results": {"notes": ["No lower state came from starting with parallel spins."]}}